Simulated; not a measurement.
{"formula": "Bi4Si3O12", "space_group": "I-43d", "property": "the elastic constants, and the bulk, shear and Young's moduli, in a hybrid", "method": {"name": "small strains in a hybrid, starting from the crystal as relaxed in r²SCANh", "program": "dft", "run_in": "r²SCANh", "as_run": ["The DFT code strained the relaxed crystal in r²SCANh. Its stresses are corrected for a coarse k-mesh by runs of r²SCAN."], "in_general": "The crystal is strained slightly along each independent direction, in the hybrid that relaxed it and its own magnetic order. Each cell's atoms are relaxed on a coarse k-mesh, and r²SCAN's change of stress on a fine one corrects for that, except in a magnetic or correlated insulator, or where a strain nearly closes r²SCAN's gap. The moduli are Hill's means at 0 K. The DFT code relaxes the crystal and each strained cell's atoms, and gives the stresses. Our own scripts combine them and fit the constants."}, "notes": ["The DFT code strained the relaxed crystal in r²SCANh. Its stresses are corrected for a coarse k-mesh by runs of r²SCAN."], "values": {"bulk_modulus_in_GPa": 65, "shear_modulus_in_GPa": 57, "Young's_modulus_in_GPa": 132}, "structure": {"cell": {"a": 10.297}, "sites": [["Bi", "16c", 0.0847, 0.0847, 0.0847], ["Si", "12a", 0.375, 0, 0.25], ["O", "48e", 0.0377, 0.1174, 0.6902]], "relaxed_in": "r²SCANh", "starting_structure": "a measured one from the Crystallography Open Database"}, "notes_on_the_results": {"notes": ["Elastic constants in GPa (atoms relaxed under strains of about 1%): C₁₁ = 144, C₁₂ = 25.0, C₄₄ = 54.9.", "A polycrystal, by Hill's mean: bulk modulus 64.8 GPa, shear modulus 56.8 GPa, Young's modulus 132 GPa, Poisson's ratio 0.16.", "Held at the hybrid's lattice and not its own, and with its atoms relaxed, r²SCAN gives a bulk modulus of 67.3 GPa and a shear modulus of 56.1 GPa."]}, "run_times": {"this_calculation": ["r²SCAN relaxation in a fixed cell for the elastic constants, 3 runs (38 atoms, 32 k-points): from 53 s (5 steps) to 95 s (6 steps) on 16 vCPUs (Intel Xeon), summing to 3.5 min.", "r²SCANh relaxation in a fixed cell for the elastic constants, 2 runs (38 atoms, 2×2×2 k-mesh): 41 s (4 steps) and 52 s (3 steps) on 16 vCPUs.", "r²SCAN single point for the elastic constants, 4 runs (38 atoms): from 34 s (2×2×2 k-mesh) to 82 s (32 k-points) on 4 vCPUs (Intel Xeon), summing to 3.8 min.", "Together these used 97 vCPU-minutes."]}}